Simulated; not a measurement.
{"formula": "Li2MgSnS4", "space_group": "I-4", "property": "effective masses", "method": {"name": "r²SCAN without spin–orbit coupling or phonons, as the bare bands' conductivity masses, averaged over each edge's carriers at 300 K", "program": "The DFT code and BoltzTraP2 26.3.1", "known_error": "In our tests against HSE06 with spin–orbit coupling, r²SCAN's mean masses were 8% off for the electrons of 12 semiconductors and 13% off for the holes of nine, which were mostly too light."}, "notes": ["A carrier's mass is the harmonic mean over directions.", "The distance to the next band is the least at one k-point, among the states within 0.1 eV of the edge.", "Spin–orbit coupling on its heavy atoms can change the masses markedly.", "The remaining notes are on the crystal's structure and ground state.", "The gap in r²SCAN is typically 20 to 30% too narrow, by our tests."], "structure": {"cell": {"a": 5.679, "c": 11.053}, "sites": [["Li", "2a", 0, 0, 0], ["Li", "2c", 0, 0.5, 0.25], ["Mg", "2b", 0, 0, 0.5], ["Sn", "2d", 0, 0.5, 0.75], ["S", "8g", 0.2439, 0.2535, 0.8751]], "relaxed_in": "r²SCAN", "starting_structure": "a calculated one, made by putting other elements into a structure from the Materials Project or the Crystallography Open Database and relaxing it with the learned potential PET-OMat"}, "values": {"electron_mass_mₑ": 0.51, "electron_masses_by_direction_mₑ": {"in the ab plane": 0.47, "along c": 0.62}, "electron_density_of_states_mass_mₑ": 0.48, "effective_density_of_conduction_states_at_300_K_per_cm3": 8.4e+18, "conduction_bottom_at": "Γ", "distance_to_the_next_conduction_band_eV": 0.97, "hole_mass_mₑ": 1.5, "hole_masses_by_direction_mₑ": {"in the ab plane": 1.5, "along c": 1.4}, "hole_density_of_states_mass_mₑ": 2.6, "effective_density_of_valence_states_at_300_K_per_cm3": 1.1e+20, "valence_top_at": "Γ", "distance_to_the_next_valence_band_eV": 0.0}, "ground_state": {"method": "r²SCAN", "program": "dft", "energy_above_hull_meV_per_atom": 0, "magnetic_order": "none"}, "run_times": {"this_property": ["r²SCAN single point with band energies, 2 runs (8 atoms, 4×4×4 k-mesh): 12 s (bands at 48 k-points) and 14 s (bands at 77 k-points) on 4 vCPUs (Intel Xeon).", "r²SCAN single point with band energies, 4 runs (8 atoms, 4×4×4 k-mesh): from 5 s (bands at 266 k-points) to 10 s (bands at 320 k-points) on 16 vCPUs, summing to 27 s.", "BoltzTraP2, band interpolation and Boltzmann transport (8 atoms, 5 bands, 643 irreducible k-points): 25 s on 4 vCPUs (AMD EPYC).", "Together these used 11 vCPU-minutes."]}}